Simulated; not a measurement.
{"formula": "CuHg2BS4", "space_group": "I-4", "property": "point defect", "of": {"defect": "Cu on Hg's site", "site": ["Hg", "2b", 0, 0, 0.5]}, "method": {"name": "HSE06 supercell at one k-point, with the atoms held where r²SCAN left them after a search in PBEsol, and corrected for its size", "program": "VASP 6.6.1, with our DFT code for the band gap and the permittivities, our DFT code for the step to the valence-band top, and pydefect 0.10.1 for the correction", "known_error": "This sort of defect wasn't checked systematically, but donors' levels deeper than 0.1 eV were 0.3 eV from measured ones on average, and anion vacancies' 0.5 eV; it binds localised holes less deeply than our study in r²SCAN, by up to 2 eV in the widest gaps. Any check of this hybrid's levels against measurement, here or in the notes, used r²SCAN's step from the supercell's highest filled level to the valence-band top. None was repeated with the hybrid's own step, which is used here. That step is calculated in our DFT code, and is taken to be the same in VASP."}, "notes": ["Where Cu has a partly filled d or f shell, its levels are less sure, since its structures and spins come from semilocal functionals, and a hybrid too can misplace such a shell.", "Only the nearest neighbours are listed, so longer bonds may be left out.", "The remaining notes are on the crystal's structure and ground state.", "r²SCAN puts Cu's and Ag's filled d levels too high, so such a compound's gap is typically 0.6 to 1.1 eV too narrow, and can close."], "caution": "Some of these results are doubtful; see the notes after them.", "values": {"host_band_gap_eV": 1.25, "stable_charges": [0, -1], "further_charges_may_be_stable": true, "transition_levels": [{"charges": "0/-1", "above_valence_band_eV": null, "below_conduction_band_eV": null}]}, "structure": {"cell": {"a": 5.493, "c": 10.195}, "sites": [["Cu", "2a", 0, 0, 0], ["Hg", "2b", 0, 0, 0.5], ["Hg", "2c", 0, 0.5, 0.25], ["B", "2d", 0, 0.5, 0.75], ["S", "8g", 0.1786, 0.2794, 0.8638]], "relaxed_in": "r²SCAN", "starting_structure": "a calculated one from the Alexandria database"}, "ground_state": {"method": "r²SCAN", "program": "our DFT code", "energy_above_hull_meV_per_atom": 34, "magnetic_order": "none"}, "notes_on_the_results": {"notes": ["Charges from +1 to −3 were calculated, in a supercell of 48 atoms whose images lie 10.1 Å apart. There, at one mean-value k-point, away from Γ, VASP relaxed 16 defect structures with PBEsol, and then, with r²SCAN, the best at each charge that the defect held. A relaxation stops, often at its first step in the second functional, once it is predicted to gain under 4 meV more in the first or 8 meV in the second, and that gain is counted. One that runs out of steps may have up to 50 meV left. The size correction (after Kumagai and Oba) uses a static permittivity of 17.2 to 19.8 by axis, from our DFT code's perturbation theory with r²SCAN. That functional gives this crystal a direct gap of only 0.44 eV, so the permittivity is a rough one, from a coarse k-mesh that avoids the points of high symmetry. Of two sites it is on the one that is lowest at a charge of −1, by 0.23 eV in PBEsol. Its other charges were started only there, and on another site its levels may differ.", "VASP then ran HSE06 on three of the defect's structures and on the perfect cell, with the atoms held. Those are the states that were stable in r²SCAN or might become so, with any other spin that lay lowest in PBEsol but that neither of the two could hold, and the hybrid hasn't tested any other charge. The valence-band top is the perfect cell's highest level, moved by HSE06's own step from its k-point to the true top, and the gap of 1.3 eV is HSE06's by our DFT code. These values leave out spin–orbit coupling, which hardly changes the ground state's gap. The step from the perfect cell's highest filled level to the valence-band top is 0.19 eV, by two HSE06 runs in our DFT code on r²SCAN's structures: the perfect supercell at its one k-point, and the crystal's own cell on a k-mesh. Having only one k-point shifts that level, usually downwards through the exact exchange, and counting the step from it cancels that error.", "As the Fermi level rises through the gap, the defect's charge goes from 0 to −1. (0/−1) isn't settled: at a charge of 0, the study in r²SCAN, with self-interaction taken out, traps its hole, and the hybrid binds it less than that study does, and by under 0.6 eV if at all, on a structure from that study. It isn't known whether the defect can turn positive.", "Counting from the valence-band top, the study from r²SCAN's energies, in the same gap, has (0/−1) at 0.35 eV. That study's energy at a charge of 0 isn't plain r²SCAN's, whose self-interaction tends to spread a carrier. The trapped hole's energy is taken from its orbital, as calculated in the same structure without that carrier. Not all of that study's levels are settled.", "At a charge of −1, it has 4 S at 2.34 Å, where Hg had 4 S at 2.55 Å.", "With self-interaction taken out, the study in r²SCAN traps a hole 0.35 eV from the valence-band top, at a charge of 0. Methods can differ by half an eV or more on such a carrier, even on one structure.", "These further numbers aren't settled. A state at a charge of 0 isn't counted, since a carrier is bound less than in r²SCAN with its self-interaction taken out. If it is counted, then by HSE06's own states, at 0 and −1, (0/−1) lies 0.28 eV above the valence-band top.", "No starting structure put a second hole into the first one's distortion, so a state with two may lie lower than any here, which would deepen its level or add one."]}, "run_times": {"this_property": ["Our DFT code, HSE06 single point with band energies (8 atoms, 5×5×5 k-mesh, bands at 2 k-points): 1.9 min on 16 vCPUs (Intel Xeon).", "Our DFT code, r²SCAN single point with band energies (8 atoms, 128 k-points, bands at 4 k-points): 4 s on 4 vCPUs (AMD EPYC 9R45).", "Our DFT code, r²SCAN DFPT permittivity and Born charges with their ground state (8 atoms, 4×4×4 k-mesh): 3.5 min on 4 vCPUs (AMD EPYC 9R14).", "Our DFT code, r²SCAN DFPT Γ-point phonons with their ground state (8 atoms, 4×4×4 k-mesh): 15 min on 4 vCPUs (AMD EPYC 9R45).", "pydefect, finite-size charge corrections, 22 runs: 2 to 3 s each on 4 vCPUs, summing to 45 s.", "Our DFT code, HSE06 single point of the perfect supercell for the step to the valence-band top (48 atoms, 1 k-point): 22 s on 16 vCPUs (Intel Xeon).", "Our DFT code, HSE06 single point with band edges for the step to the valence-band top (8 atoms, 125 k-points): 21 s on 16 vCPUs (Intel Xeon).", "Its runs, timed or not, include those on the perfect crystal, and the semilocal search for the defect's structures."]}}